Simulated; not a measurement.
{"property": "core-level binding energies and their shifts (XPS)", "surface": "hydroxylated monoclinic HfO₂(001), with 7.6 bridging OH per nm²", "species": "H2O2 (hydrogen peroxide), adsorbed whole. 1 of its O is bonded to 1 Hf of the surface. It donates 1 hydrogen bond and accepts 1 hydrogen bond.", "structure_from": "r²SCAN+rVV10 in our DFT code relaxed it, after a search with a learned potential. It's the lowest structure found in which the adsorbate stays whole, and its reactions, which may lead lower, weren't searched for. In that functional it lies at -1.29 eV from the clean slab and the free adsorbate.", "series": ["Core levels after adsorption of oxidants on hydroxylated monoclinic HfO₂(001), with 7.6 bridging OH per nm², changing the oxidant", "Core levels after adsorption of H2O2 on hydroxylated HfO₂, changing its form and face", "Core levels after adsorption of H2O2 on monoclinic HfO₂(001), changing how the surface is ended"], "slab": "The slab was cut from the bulk crystal, with 4 trilayers, of which the lowest is held. Water was split on it, at places that were sought with the learned potential PET-MAD and ranked in r²SCAN+rVV10. Its back has the same ending, which is held too. Here its cell has 18 H, 74 O and 32 Hf in all, on 1.06 nm², which makes 0.95 of the added species per nm².", "definition": "A binding energy is the energy that takes one electron out of that atom's core shell, with the other electrons relaxed and the nuclei held, as in the main line of an X-ray photoelectron spectrum (XPS). It counts from the clean face's vacuum level, with the substrate's own lines held where they are on the clean face, as spectra are aligned in practice. A measured spectrum counts from the sample's Fermi level, and so lies several eV lower, so it's the distances between the lines here, the substrate's included, that compare with one. A shift is this line less the other, so that a positive one is a higher binding energy. Its initial-state part is the change in the depth of the shell's Kohn–Sham level without a hole, and its final-state part is the rest, which is negative where the hole is better screened. Satellites, multiplets and vibrations are left out.", "method": "Plane-wave PAW DFT in VASP 6.6.1, in r²SCAN, HSE06 and PBEsol, all on that one structure, with a cutoff of 450 eV, real-space projectors, Gaussian smearing of 0.05 eV, the Γ point, and the Coulomb kernel cut off across the vacuum. The PAW files are H, O and Hf_sv_GW. Each energy is the difference of two self-consistent total energies, with and without the hole (ΔSCF). The hole is spherical and has no spin, and the rest of the core is frozen. The runs have no spin. The electron leaves the slab. Our own classical correction turns the thin slab, with a hole in every cell, into a thick solid with one hole. It treats the hole as a charge in a layered dielectric (after Komsa and Pasquarello, Phys. Rev. Lett. 110, 095505, 2013), whose permittivity is the slab's own answer to a field in r²SCAN. With a hole the bands' fillings are held, with few or no empty bands, so VASP's warnings of too few bands and of their order are expected. The energy is minimised until a step gains under 3 meV, or for at most 16 steps (twice, if those still gain over 30), in PBEsol from the ground state's orbitals, and then in each other functional from the last one's. That aims at the state which grows out of the ground state, though where the hole pulls an empty level down, electrons can drift into it. Charges are Bader's, from critic2, and count the hole's own. They're only a rough guide to a shift, since a hole makes its atom's basin swell, and the border between two atoms of one element moves easily. So a species' gain of Bader electrons overstates what the hole draws from the slab, most of all where its atom is bonded to the surface. A bond here is a distance within about 0.4 Å of the sum of two covalent radii.", "scale": "The calculation gives only differences, so each functional is made to match one measured line of each element, which no shift depends on: O 1s at 539.9 eV in H2O gas (as given by Ozaki et al., 2016); Hf 4f7/2 at 14.2 eV from the Fermi level in hafnium (as given by the X-Ray Data Booklet), with HSE06 made to match r²SCAN on HfCl4 gas instead. ", "known_errors": "Our lab check was on OH, water and small molecules on oxides, half of them on TiO₂. r²SCAN missed 14 measured shifts between two lines of one element in one sample by 0.30 eV on average, or 11% of their mean size (HSE06 by 0.31 eV and PBEsol by 0.29 eV), and by 1.1 at most, and had the right sign in 14 of the 14 of 0.2 eV or more. It missed 4 distances between lines of unlike elements by 0.34 eV on average, or 0.16% (HSE06 by 0.26 eV and PBEsol by 0.53 eV), and by 0.5 at most. That met our own marks. It had no case like this one, with such a species on this sort of substrate, so these values' errors may be larger. A transition metal's own line in a compound is less sure: r²SCAN missed 6 measured shifts of Ti, Cr, Fe and Co between gases by 0.45 eV on average, or 18% (HSE06 by 0.30 eV). The scale of Hf is set in a metallic crystal, and carries over to other materials less well. On such scales r²SCAN's binding energies of gases were off from measurements by -0.1 to +0.1 eV for Sn, -1.2 to -0.3 eV for Ti, -1.1 to -0.3 eV for Cr, +0.3 to +0.4 eV for Fe and +0.2 to +0.9 eV for Co (at most 0.3%), and no other element was tested. A distance between such a line and another element's has that error too, and shifts between like compounds should be surer. On the molecules by which we chose the PAW files, r²SCAN's shifts differed on average from those of all-electron PySCF, whose whole core relaxes, by 0.03 eV for O (2%; 8 molecules; 0.05 eV in the final-state part alone) and 0.04 eV for Hf (2%; 3 molecules; 0.25 eV in the final-state part alone). In tests on a few insulators and semiconductors, a line moved by 0.03 eV on average and 0.16 at most with the holes twice as far apart, at the same coverage (21 holes, in PBEsol); by 0.03 eV on average and 0.10 at most with a thicker slab (9 holes, in PBEsol); by 0.01 eV on average and 0.08 at most with a finer k-mesh (15 holes, in PBEsol); by 0.03 eV on average and 0.13 at most with a cutoff of 600 eV and exact projectors (9 holes, in r²SCAN). Between our thin slabs of one compound, the distance of the substrate's own lines from each other varies by up to about 0.4 eV (0.7 in SrTiO₃). No shift of a surface species from a free molecule was checked against measurements, and such a one also has the error of the face's vacuum level. The lines are for this coverage, and include the field of the species in the other cells. In three PBEsol tests outside metals, a quarter of the coverage moved a line by 0.14 to 0.37 eV, or 14 to 27% of the species' change to the vacuum level. A line also depends on its structure: bonds 0.02 Å shorter moved one molecule's Hf 4f by 0.22 eV.", "substrate": {"about": "Its own lines are of a hole on one atom near the clean slab's middle, which is only 5 Å under its outermost atoms, moved by their initial-state shifts to the mean of that element's atoms there.", "binding_energy_eV": {"Hf 4f7/2": {"r²SCAN": 21.39, "HSE06": 21.39, "PBEsol": 21.0}, "O 1s": {"r²SCAN": 535.3, "HSE06": 535.31, "PBEsol": 535.4}}, "standard_deviation_of_those_atoms'_levels_in_r²SCAN_eV": {"Hf": 0.03, "O": 0.16}, "electronic_permittivity_in_the_slab's_middle_in_r²SCAN": 4.3, "change_of_the_vacuum_level_from_the_clean_face's_in_r²SCAN_eV": -0.17}, "lines": [{"line": "O 1s", "atom": "O1", "which_is": "O in H2O2, bonded to H and O, and to Hf of the surface", "atoms_like_it_with_itself": 1, "bond_lengths_ang": {"H": [0.97], "O": [1.47], "surface Hf": [2.37]}, "height_over_the_clean_face's_outermost_heavy_atom_ang": 0.9, "doubt": "Its energy was slow to settle, probably as electrons drifted into a level that the hole pulls down. So every functional's value may include some or all of that transfer, and a measured line may be split, or lie higher. ", "binding_energy_eV": {"r²SCAN": 539.94, "HSE06": 540.1, "PBEsol": 539.91}, "shifts": [{"from": "the substrate's own line", "eV": {"r²SCAN": 4.64, "HSE06": 4.79, "PBEsol": 4.51}, "initial-state_part_in_r²SCAN_eV": 3.41, "final-state_part_in_r²SCAN_eV": 1.23}, {"from": "free H2O2's O bonded to H and O", "eV": {"r²SCAN": -0.93, "HSE06": -0.79, "PBEsol": -1.06}, "initial-state_part_in_r²SCAN_eV": 1.49, "final-state_part_in_r²SCAN_eV": -2.42}], "in_r²SCAN": {"bader_charge_without_and_with_the_hole_e": [-0.71, -0.49], "species'_gain_of_bader_electrons_with_the_hole": 0.32, "correction_for_the_hole's_images_already_included_eV": 3.19}}, {"line": "O 1s", "atom": "O2", "which_is": "O in H2O2, bonded to H and O", "atoms_like_it_with_itself": 1, "bond_lengths_ang": {"H": [1.03], "O": [1.47]}, "hydrogen_bonds": ["accepted from O, 1.81 Å from the H", "donated to O, 1.54 Å from the H"], "height_over_the_clean_face's_outermost_heavy_atom_ang": 1.5, "doubt": "Its energy was slow to settle, probably as electrons drifted into a level that the hole pulls down. So every functional's value may include some or all of that transfer, and a measured line may be split, or lie higher. ", "binding_energy_eV": {"r²SCAN": 538.45, "HSE06": 538.75, "PBEsol": 538.41}, "shifts": [{"from": "the substrate's own line", "eV": {"r²SCAN": 3.15, "HSE06": 3.44, "PBEsol": 3.01}, "initial-state_part_in_r²SCAN_eV": 2.31, "final-state_part_in_r²SCAN_eV": 0.84}, {"from": "free H2O2's O bonded to H and O", "eV": {"r²SCAN": -2.43, "HSE06": -2.15, "PBEsol": -2.56}, "initial-state_part_in_r²SCAN_eV": 0.39, "final-state_part_in_r²SCAN_eV": -2.82}], "in_r²SCAN": {"bader_charge_without_and_with_the_hole_e": [-0.62, -0.37], "species'_gain_of_bader_electrons_with_the_hole": 0.42, "correction_for_the_hole's_images_already_included_eV": 3.15}}, {"line": "Hf 4f7/2", "atom": "Hf3", "which_is": "surface Hf bonded to 6 O, and to O of the species", "atoms_like_it_with_itself": 1, "bond_lengths_ang": {"O": [1.98, 2.06, 2.1, 2.16, 2.16, 2.23], "species O": [2.37]}, "height_over_the_clean_face's_outermost_heavy_atom_ang": -1.1, "binding_energy_eV": {"r²SCAN": 21.39, "HSE06": 21.4, "PBEsol": 21.01}, "shifts": [{"from": "the substrate's own line", "eV": {"r²SCAN": 0.0, "HSE06": 0.01, "PBEsol": 0.01}, "initial-state_part_in_r²SCAN_eV": -0.22, "final-state_part_in_r²SCAN_eV": 0.22}], "in_r²SCAN": {"bader_charge_without_and_with_the_hole_e": [2.63, 2.78], "correction_for_the_hole's_images_already_included_eV": 2.92}}], "agreement_of_the_functionals": {"shifts_whose_sign_they_agree_on": 4, "shifts_whose_sign_they_disagree_on": 0, "other_shifts_within_0.1_eV_of_zero_in_one_or_more": 1, "their_mean_span": "0.28 eV, or 13% of the shifts' mean size"}, "clean_face's_top_atoms'_binding_energies_in_r²SCAN_eV": ["O bonded to H and 2 Hf, 0.0 Å deep: 536.45", "Hf bonded to 6 O, 1.2 Å deep: 21.38", "Hf bonded to 7 O, 1.5 Å deep: 21.54", "O bonded to 2 Hf, 0.3 Å deep: 534.67", "O bonded to 3 Hf, 1.7 Å deep: 535.20", "O bonded to 4 Hf, 2.8 Å deep: 535.68", "O bonded to H and 2 Hf, 0.7 Å deep: 536.60"], "structure": {"about": "In Å, with z along the outward normal. The atoms with lines are numbered, and the rest of the species and the slab's nearest atoms follow.", "cell_ang": [[10.179, 0.0, 0.0], [0.0, 10.368, 0.0], [0.0, 0.0, 23.0]], "atoms": ["O1 0.00 0.00 0.00", "O2 1.22 -0.55 0.59", "Hf3 -0.84 -0.83 -2.06", "H 1.93 -0.12 -0.03", "H -0.66 -0.22 0.68", "O 2.90 0.29 -1.15", "H 1.27 -1.75 -0.76", "O -2.30 0.19 -1.21", "O 0.42 0.68 -2.69", "O -1.41 -2.30 -3.44", "O 0.91 -2.02 -1.63", "O -1.73 -2.38 -0.86", "O -1.88 0.22 -3.73", "H -1.07 2.13 -0.51", "H -1.18 -3.07 -0.48", "O 3.36 -2.38 -0.91", "H 6.65 -1.19 -1.21", "Hf 2.16 1.73 -2.39", "H 3.96 2.15 -0.49", "Hf 4.20 -0.85 -2.12", "Hf -2.94 1.69 -2.39", "O -1.66 2.75 -0.94", "Hf -2.92 -3.47 -2.37", "Hf -0.31 1.33 -4.65", "O 3.42 2.81 -0.93", "Hf -2.53 -1.30 -5.08", "O 6.02 -1.84 -1.60", "H 3.90 -3.02 -0.44"]}, "run_times": ["the ground state of a slab in VASP, in PBEsol and then r²SCAN and then HSE06, with its answer to a field (124 atoms): 2,564 s on 16 vCPUs (AMD EPYC).", "a core hole of a slab in VASP, in PBEsol and then r²SCAN and then HSE06, 3 runs (124 atoms): 1,440 to 2,441 s each on 16 vCPUs (AMD EPYC, Intel Xeon)."]}